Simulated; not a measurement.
{"subject": "Diffusion of one Ru adatom on Ta(110) with Zn in a quarter of its top layer", "series": ["Adatoms on Ta(110) with Zn in a quarter of its top layer, in which the adatom changes", "Ru adatoms on Ta(110), with a solute in a quarter of its top layer, in which the solute changes"], "substrate": "The cell has Ta₆₀Zn₄ and one adatom, in 11.41 × 11.41 Å at 109°, and is 22.5 Å high. It was cut from the bcc crystal (a = 3.294 Å in r²SCAN+rVV10), with close-packed rows along x, and its lowest 32 atoms are held. The added element's arrangement is a chosen model, p(2×2), and wasn't compared with others, such as mixed, clustered or misfitted ones. The clean slab was relaxed in each semilocal method, also from one random shake, which found nothing lower by over 0.02 eV. No other reconstruction was tried, whatever the real face does.", "method": {"r²SCAN+rVV10": "Plane-wave PAW in the DFT code, with a cutoff of 450 eV (the middle of a smooth one), 3 × 3 k-points centred on Γ, Gaussian smearing of 0.15 eV extrapolated to zero, and a dipole correction. Spin is collinear, with a free moment. Each site and saddle is converged to 0.03 eV/Å on DFT's own forces, and each saddle's DFT curvature along its path is negative or nearly zero, unless a doubt says otherwise. Forces had an SCF tolerance of 1e-6 eV an atom, which is looser than the default. Each energy had the default, and the program's search for lower electronic states.", "PBEsol": "Converged in the same way at its own lattice constant (-0.4%), with a cutoff of 420 eV. Its points began at r²SCAN+rVV10's, and it had no search of its own for other sites or paths.", "RPBE": "Converged in the same way at its own lattice constant (+1.4%), with a cutoff of 420 eV. r²SCAN+rVV10's points didn't give its barriers, so it had a search of its own, from those paths.", "search": "The learned potential PET-MAD-S v1.6.0 and then PET-OMAD-S v1.0.0, corrected to this case's 35 r²SCAN+rVV10 points, proposed the structures. From 13 unlike places it found 2 sites and traced 5 paths between sites, and 5 exchanges with one surface atom, of which DFT followed the lowest if it came within about 0.6 eV of the hops. Every energy here is DFT's, but which sites a saddle joins, and the stability of each point in other directions, rest on that corrected potential.", "left_out": "The energies have no zero-point or thermal part, and no spin–orbit coupling. The cell is neutral, and the surface has no defects but those named."}, "known_errors": ["No measurement on a strained, capped, alloyed or partly covered metal was compared. Against 87 measured barriers on flat faces, mostly of metals, r²SCAN+rVV10's median error is 26% (0.08 eV), more often too high than too low, which misses our mark of 20%. Between cases that share an adatom or a substrate and differ by over 0.1 eV, it has the right order in 169 of 186 pairs, with a mean error of 47% of the mean difference. The measurements have errors too, and those of different laboratories sometimes differ severalfold. On the 67 that all three have, the median errors are 25% in r²SCAN+rVV10, 26% in PBEsol and 19% in RPBE.", "Against 26 measured adsorption energies of metal atoms, nearly all on metals, r²SCAN+rVV10's median error is 26% (0.53 eV; always guessing the measured median gives 15%), and it binds too strongly in 21. That misses our mark of 10%.", "A harder search from other starts, begun on another potential, was made for 24 random cases of this sort. It changed none of 31 barriers by over 0.03 eV, and 2 more had a value in only one of the searches. Rearranged structures are only met by chance, and it met one over 0.1 eV below the usual search's lowest in 1 of those cases. In one its lowest site was 1.6 eV (20%) higher.", "In 15 random cases on flat metals, two more layers with a finer k-mesh and more vacuum changed barriers by a mean of 0.01 eV (2% of their mean size) and at most 0.03 eV, and adsorption energies by a mean of 0.04 eV (1% or less of their mean size) and at most 0.14 eV. In 1 case the larger cell gave no barrier. In one more the two cells' lowest sites were unlike structures, 2.8 eV apart.", "In 11 random cases on flat metals, a wider cell changed barriers by a mean of 0.01 eV (3% of their mean size) and at most 0.07 eV, and adsorption energies by a mean of 0.04 eV (1% of their mean size) and at most 0.11 eV. In one more the two cells' lowest sites were unlike structures, 1.1 eV apart."], "meanings": "An adsorption energy is from the clean slab and the free atom, and is negative where the atom binds. A barrier for hopping is the highest saddle on the lowest route that was found from the adatom's lowest site to a copy of it, less that site's energy. A structure counts as rearranged, and not as a site, if an atom of the slab has left its place, or if the adatom lies over 2 Å below where it would touch the slab from above (by covalent radii). In an exchange the adatom takes a surface atom's place, and that atom becomes the adatom. Its barrier also counts from the lowest site.", "energies_eV": {"barrier for hopping, in the easiest direction": {"r²SCAN+rVV10": 1.204, "PBEsol": 1.169, "RPBE": 1.104}, "barrier for exchange with a surface atom": {"r²SCAN+rVV10": 0.974, "PBEsol": 0.867}, "adsorption energy": {"r²SCAN+rVV10": -6.662, "PBEsol": -7.494, "RPBE": -6.115}, "energy after an exchange, from the adatom's lowest site": {"r²SCAN+rVV10": -1.281}}, "not_found": ["The barrier for exchange with a surface atom isn't given in RPBE. Its saddle lies 0.77 eV above the lowest site, but it begins at another site, and in RPBE the lowest way to there that was traced takes about 0.93 eV."], "agreement_between_methods": ["The barrier for hopping spans 0.100 eV among these 3 methods, or 9% of their mean size.", "The adsorption energy spans 1.379 eV among these 3 methods, or 20% of their mean size.", "Of the easiest hop and exchange, exchange is lower in r²SCAN+rVV10 and PBEsol.", "They agree on the sign of each energy that more than one of them gives."], "rates_per_second": {"about": "At 25, 100, 250 and 400 °C, for crossing one copy of that saddle from the site that its barrier counts from, by transition-state theory with no tunnelling or recrossing. Every method takes r²SCAN+rVV10's prefactors, which treat the adatom alone, on a held slab, as a quantum harmonic oscillator. The prefactors haven't been checked against measurements, and an error of 0.1 eV in a barrier changes a rate 49-fold at 25 °C and 5.6-fold at 400 °C.", "hopping, in the easiest direction": {"prefactor": "3.4e12, 3.4e12, 3.4e12, 3.4e12 (from vibrations of 3.5, 4.8 and 5.7 THz at the site, and 4.4 and 6.5 THz across the saddle)", "r²SCAN+rVV10": "1.5e-8, 1.9e-4, 8.5e0, 3.3e3", "PBEsol": "5.9e-8, 5.5e-4, 1.8e1, 6.0e3", "RPBE": "7.4e-7, 4.2e-3, 7.8e1, 1.8e4", "fastest_over_slowest": "49, 22, 9.2, 5.6"}, "exchange with a surface atom": {"prefactor": "3.4e12, 3.4e12, 3.4e12, 3.4e12 (assumed to be that for hopping in the easiest direction, so these rates may be tenfold off or more)", "r²SCAN+rVV10": "1.2e-4, 2.4e-1, 1.4e3, 1.7e5", "PBEsol": "7.5e-3, 6.6e0, 1.5e4, 1.1e6", "fastest_over_slowest": "64, 28, 11, 6.3"}}, "routes_in_r²SCAN+rVV10": {"barrier for hopping, in the easiest direction": "Routes of this height span the whole plane. On the corrected potential one of them has 2 moves, of 2.5 and 3.3 Å, and advances by (-5.7, 0.0) Å.", "barrier for exchange with a surface atom": "On the corrected potential the Zn atom that is pushed out ends 3.2 Å from where the adatom was."}, "sites_and_saddles_in_r²SCAN+rVV10": {"lowest site": {"place": "a long bridge (the lattice's own site)", "nearest_neighbours_A": "1 Ta at 2.41, 1 Zn at 2.47, 2 Ta at 2.53", "height_over_the_clean_slab's_outermost_atom_A": 1.29, "most_displaced_atom_of_the_slab": "Ta, by 0.42 Å", "adatom's_Bader_charge_e": -0.97, "adatom's_Hirshfeld_moment_muB": 0.0, "change_in_the_work_function_eV": -0.15, "atoms_around_the_adatom_A": "Ru 0.00 0.00 0.00; Ta 1.15 1.62 -1.36; Zn -1.17 -1.66 -1.40; Ta 1.71 -1.33 -1.32; Ta -1.82 1.17 -1.32; Ta -0.02 -0.03 -3.48"}, "saddle of the hop": {"energy_over_the_lowest_site_eV": 1.204, "place": "a short bridge", "nearest_neighbours_A": "1 Ta at 2.31", "height_over_the_clean_slab's_outermost_atom_A": 1.6, "most_displaced_atom_of_the_slab": "Ta, by 0.42 Å", "adatom's_Bader_charge_e": -0.81, "adatom's_Hirshfeld_moment_muB": 0.0, "change_in_the_work_function_eV": -0.16, "adatom's_rough_share_of_the_motion_along_the_path": 0.89, "atoms_around_the_adatom_A": "Ru 0.00 0.00 0.00; Ta -1.58 0.19 -1.67; Zn 1.55 -0.07 -1.84; Ta -0.35 -2.35 -1.53; Ta 0.47 2.40 -1.55; Ta 2.48 -2.72 -1.69; Ta -2.44 2.90 -1.60; Ta 0.41 -1.29 -3.95"}, "saddle of the exchange": {"energy_over_the_lowest_site_eV": 0.974, "nearest_neighbours_A": "1 Ta at 2.42, 2 Ta at 2.49", "height_over_the_clean_slab's_outermost_atom_A": 0.96, "most_displaced_atom_of_the_slab": "Zn, by 1.74 Å, with its neighbours 1 Ru at 2.52, 2 Ta at 2.71, 1 Ta at 2.72 Å", "adatom's_Bader_charge_e": -1.07, "adatom's_Hirshfeld_moment_muB": 0.0, "change_in_the_work_function_eV": 0.03, "adatom's_rough_share_of_the_motion_along_the_path": 0.32, "atoms_around_the_adatom_A": "Ru 0.00 0.00 0.00; Ta -1.29 -1.82 -0.94; Ta 1.72 -1.45 -1.06; Ta -1.94 1.14 -1.06; Zn 1.43 2.04 0.34; Ta -0.09 -0.13 -3.03; Ta 3.58 1.22 -1.09; Ta -0.05 3.80 -1.09"}, "end of the exchange": {"energy_over_the_lowest_site_eV": -1.281, "nearest_neighbours_A": "1 Zn at 2.53, 1 Ta at 2.63, 1 Ta at 2.67, 2 Ta at 2.70, 2 Ta at 2.74", "height_over_the_clean_slab's_outermost_atom_A": -0.18, "most_displaced_atom_of_the_slab": "Zn, by 2.43 Å, with its neighbours 1 Ru at 2.53, 1 Ta at 2.67, 2 Ta at 2.90 Å", "place": "in the place of the atom that it pushed out", "adatom's_Bader_charge_e": -1.4, "adatom's_Hirshfeld_moment_muB": 0.0, "change_in_the_work_function_eV": -0.1, "atoms_around_the_adatom_A": "Ru 0.00 0.00 0.00; Zn 0.88 1.24 2.02; Ta -0.92 -1.31 -2.08; Ta 0.97 1.37 -2.08; Ta 0.91 -2.54 0.13; Ta -2.70 0.02 0.13; Ta 2.74 0.04 0.14; Ta -0.88 2.60 0.15; Ta 1.95 -1.33 -2.12; Ta -1.90 1.39 -2.12; Ta -1.92 -2.72 0.15; Ta 1.98 2.80 0.16"}, "other site 1": {"energy_over_the_lowest_site_eV": 0.129, "place": "0.3 Å from a threefold site", "nearest_neighbours_A": "2 Ta at 2.42, 1 Ta at 2.51", "height_over_the_clean_slab's_outermost_atom_A": 1.62, "most_displaced_atom_of_the_slab": "Zn, by 0.17 Å", "adatom's_Bader_charge_e": -0.94, "adatom's_Hirshfeld_moment_muB": 0.0, "change_in_the_work_function_eV": -0.11, "atoms_around_the_adatom_A": "Ru 0.00 0.00 0.00; Ta 1.29 1.10 -1.73; Ta -0.61 -1.59 -1.73; Ta -1.62 1.14 -1.54; Zn 2.20 -1.55 -1.59; Ta 0.39 -0.27 -3.96"}}, "in_the_other_searches": {"RPBE": {"lowest site": {"place": "0.3 Å from a threefold site", "nearest_neighbours_A": "2 Ta at 2.46, 1 Ta at 2.54", "size_of_the_adatom's_moment_muB": 0.0}, "saddle of the easiest hop": {"place": "a short bridge", "nearest_neighbours_A": "1 Ta at 2.34", "size_of_the_adatom's_moment_muB": 0.0}}}, "clean_surface": {"work_function_eV": {"r²SCAN+rVV10": 4.52, "PBEsol": 4.47, "RPBE": 4.23}, "top_layer's_d_band_centre_from_the_Fermi_level_eV": {"r²SCAN+rVV10": {"Ta": 1.06, "Zn": -6.97}}}, "free_atom": {"moment_muB": {"r²SCAN+rVV10": 4.0, "PBEsol": 4.0, "RPBE": 4.0}}, "run_times": ["r²SCAN+rVV10 relaxation of a bulk metal in the DFT code (1 atoms): 12 s on 8 vCPUs (AMD EPYC).", "r²SCAN+rVV10 relaxation of a clean slab (64 atoms): 947 s on 16 vCPUs (AMD EPYC).", "search for sites and paths on the learned potential PET-MAD-S v1.6.0 (65 atoms): 346 s on 8 vCPUs (Intel Xeon).", "r²SCAN+rVV10 single points that steer the search in the DFT code, 6 runs (65 atoms): 575 to 1,764 s each on 16 vCPUs (AMD EPYC, Intel Xeon).", "search for sites and paths on the learned potential PET-OMAD-S v1.0.0, corrected to the DFT points so far, 5 runs (65 atoms): 279 to 487 s each on 8 vCPUs (AMD EPYC).", "r²SCAN+rVV10 points that settle a minimum, and its search for lower states, in the DFT code, 3 runs (65 atoms): 1,365 to 4,708 s each on 16 vCPUs (AMD EPYC, Intel Xeon).", "r²SCAN+rVV10 points that settle a saddle, and its search for lower states, in the DFT code, 3 runs (65 atoms): 1,847 to 7,405 s each on 16 vCPUs (AMD EPYC, Intel Xeon, Intel Xeon 6975P-C).", "r²SCAN+rVV10 single point of a clean slab, with the search for lower states, in the DFT code (64 atoms): 3,345 s on 16 vCPUs (Intel Xeon).", "r²SCAN+rVV10 states of a free atom in the DFT code (1 atoms): 40 s on 8 vCPUs (AMD EPYC).", "r²SCAN+rVV10 single points for the adatom's vibrations in the DFT code, 2 runs (65 atoms): 423 to 1,437 s each on 16 vCPUs (AMD EPYC, Intel Xeon).", "PBEsol relaxation of a bulk metal in the DFT code (1 atoms): 8 s on 8 vCPUs (AMD EPYC).", "PBEsol relaxation of a clean slab, 2 runs (64 atoms): 82 to 552 s each on 16 vCPUs (AMD EPYC, Intel Xeon).", "PBEsol single point of a clean slab, with the search for lower states, in the DFT code (64 atoms): 881 s on 16 vCPUs (Intel Xeon).", "PBEsol states of a free atom in the DFT code (1 atoms): 14 s on 8 vCPUs (AMD EPYC).", "PBEsol points that settle a minimum, and its search for lower states, in the DFT code, 2 runs (65 atoms): 611 to 1,726 s each on 16 vCPUs (AMD EPYC, Intel Xeon).", "PBEsol points that settle a saddle, and its search for lower states, in the DFT code, 3 runs (65 atoms): 753 to 2,073 s each on 16 vCPUs (AMD EPYC, AMD EPYC 9755).", "RPBE relaxation of a bulk metal in the DFT code (1 atoms): 9 s on 8 vCPUs (AMD EPYC).", "RPBE relaxation of a clean slab, 2 runs (64 atoms): 65 to 2,126 s each on 16 vCPUs (Intel Xeon).", "RPBE single point of a clean slab, with the search for lower states, in the DFT code (64 atoms): 1,277 s on 16 vCPUs (Intel Xeon Platinum 8375C).", "RPBE states of a free atom in the DFT code (1 atoms): 16 s on 8 vCPUs (AMD EPYC).", "RPBE points that settle a minimum, and its search for lower states, in the DFT code, 3 runs (65 atoms): 540 to 1,174 s each on 16 vCPUs (AMD EPYC, Intel Xeon).", "RPBE points that settle a saddle, and its search for lower states, in the DFT code, 3 runs (65 atoms): 946 to 2,669 s each on 16 vCPUs (AMD EPYC, Intel Xeon).", "RPBE single points that steer the search in the DFT code, 2 runs (65 atoms): 226 to 400 s each on 16 vCPUs (AMD EPYC)."]}